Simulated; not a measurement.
{"material": "amorphous Zr₀.₆Dy₀.₄O₁.₅₄N₀.₁₇ on Ge", "family": "amorphous insulators on silicon, germanium and other cubic channels", "design": {"channel": "Ge", "host": "Zr", "guest": "Dy", "share": 0.4, "nitrogen": 0.1}, "what": "one periodic stack of amorphous Zr₀.₆Dy₀.₄O₁.₅₄N₀.₁₇ and Ge(001), with two interfaces", "formula": "Dy18Zr27Ge88N10O82", "method": "A stack is periodic, with two abrupt interfaces on Ge(001), and has no native oxide, interlayer, hydrogen or fixed charge. The insulator has just enough extra anions to take the electrons of the faces' cut bonds. The insulator was melted and quenched between the faces by the learned potential PET-MAD, with every mass set to 25 u, under restraints that keep the channel whole, its back bonds free of anions, the anions apart and the film unpolarised. Then r²SCAN relaxed it for up to about eight steps at one k-point, with the channel's inner planes held, and lined up the two sides by the potentials at their atoms. The insulator's edges are medians over 6 cells of the glass alone, which PET-MAD quenched and r²SCAN relaxed. They are from PBE0 with 1/ε∞ of exact exchange, in one snapshot of PET-MAD's zero-point and 300 K vibrations. The channel's edges are HSE06's at r²SCAN's lattice, with the valence edge raised as spin–orbit coupling raises r²SCAN's. The code is our DFT code, but for the channel's lattice and spin–orbit shift and the glass's ε∞, which are VASP's.", "check_against_measurements": {"summary": "This method failed its check, against internal photoemission from one group on 12 channels and photoemission from seven groups on silicon. Between channels, a change in the insulator's conduction edge over the channel's valence edge was 0.68 eV off (root mean square), where 0.5 was allowed and predicting no change gives 0.70. A change of insulator was 0.69 eV off for electrons, against 0.64, and 0.87 for holes, against 0.92. Without silica, both were about twice as far off as predicting no change. Against internal photoemission, the conduction edges of insulators other than silica lay 0.5 eV too low on silicon, on average, and 0.5 eV too high on germanium. Barriers for holes were 0.7 eV too high on average, and Al₂O₃'s and HfO₂'s on silicon 0.9 to 2.3 eV too high. Nine of the alloy channels weren't compared, SiGe among them. The channel's gap, which the barrier for electrons subtracts, is unchecked, as are the density, the permittivity and the bonds.", "properties": {}}, "known_limit": "Where our DFT code holds a lanthanide's 4f shell in the core, it uses pslibrary's PAW files with an added f projector. That projector was set by agreement with VASP, so a repeat in VASP isn't wholly independent.", "caveats": ["The potential feels no long-range field, and it sets where the ions near the interface end up, and so the interface's dipole. Melting eight pairs again in r²SCAN moved their mean barriers by up to 0.7 eV, and the standard errors leave that out.", "A stack has a gap if r²SCAN gives it over 0.3 eV at its one k-point. The others are averaged in, and the mean is unsound if they are the majority.", "The learned potential treated Dy as Y. DFT has Dy with its 4f shell in the core, so the edges leave out any 4f levels.", "By our own rule, a cell is partly crystallised if its cations' strongest Bragg peak is over half a perfect crystal's. Glassy ones have 0.15 to 0.4 of it, and some lie between.", "The hybrid's gaps of these glasses can miss those of real films by about 2 eV either way. Silica's is 9.9 eV against a measured 8.9 (Afanas'ev and Stesmans, 2000)."], "this_stack": {"electron_barrier_ev": 1.948, "hole_barrier_ev": 2.131, "r2scan_gap_at_one_k_point_ev": 0.67}, "mean_of_all_stacks": {"electron_barrier_ev": 2.096, "hole_barrier_ev": 1.983, "percent_with_a_gap": 60.0}, "partly_crystallised": false, "strongest_bragg_peak_of_the_cations": 0.268, "mean_atom_of_the_channel_faces": {"bonds_to_insulator_anions": 1.938, "bonds_to_insulator_cations": 0.062, "bonds_along_the_face": 0.0, "share_with_under_four_bonds": 0.125}, "largest_force_left_ev_angstrom": 0.234, "quench_ps": 13.8, "structure_from_learned_potential": {"lattice_angstrom": [[11.361, 0.0, 0.0], [0.0, 11.361, 0.0], [0.0, 0.0, 31.507]], "sites_fractional": [["Ge", 0.0069, 0.0427, 0.4592], ["Ge", 0.2417, 0.1997, 0.4548], ["Ge", 0.9975, 0.4743, 0.4489], ["Ge", 0.2858, 0.7931, 0.4424], ["Ge", 0.4936, 0.9842, 0.453], ["Ge", 0.7639, 0.2783, 0.4673], ["Ge", 0.5068, 0.5409, 0.4579], ["Ge", 0.7251, 0.7244, 0.453], ["Ge", 0.137, 0.3567, 0.4072], ["Ge", 0.38, 0.1134, 0.4042], ["Ge", 0.109, 0.886, 0.4115], ["Ge", 0.3811, 0.6322, 0.4034], ["Ge", 0.6221, 0.3806, 0.4141], ["Ge", 0.8674, 0.1472, 0.4101], ["Ge", 0.6302, 0.8737, 0.4062], ["Ge", 0.8768, 0.6207, 0.4081], ["Ge", 0.0014, 0.2494, 0.361], ["Ge", 0.2459, 0.9951, 0.3616], ["Ge", 0.9992, 0.7503, 0.3632], ["Ge", 0.2501, 0.4989, 0.3626], ["Ge", 0.5023, 0.2547, 0.364], ["Ge", 0.7552, 0.0057, 0.3636], ["Ge", 0.5054, 0.756, 0.3591], ["Ge", 0.7464, 0.498, 0.3633], ["Ge", 0.125, 0.125, 0.3155], ["Ge", 0.375, 0.375, 0.3155], ["Ge", 0.125, 0.625, 0.3155], ["Ge", 0.375, 0.875, 0.3155], ["Ge", 0.625, 0.125, 0.3155], ["Ge", 0.875, 0.375, 0.3155], ["Ge", 0.625, 0.625, 0.3155], ["Ge", 0.875, 0.875, 0.3155], ["Ge", 0.0, 0.0, 0.2704], ["Ge", 0.25, 0.25, 0.2704], ["Ge", 0.0, 0.5, 0.2704], ["Ge", 0.25, 0.75, 0.2704], ["Ge", 0.5, 0.0, 0.2704], ["Ge", 0.75, 0.25, 0.2704], ["Ge", 0.5, 0.5, 0.2704], ["Ge", 0.75, 0.75, 0.2704], ["Ge", 0.125, 0.375, 0.2254], ["Ge", 0.375, 0.125, 0.2254], ["Ge", 0.125, 0.875, 0.2254], ["Ge", 0.375, 0.625, 0.2254], ["Ge", 0.625, 0.375, 0.2254], ["Ge", 0.875, 0.125, 0.2254], ["Ge", 0.625, 0.875, 0.2254], ["Ge", 0.875, 0.625, 0.2254], ["Ge", 0.0, 0.25, 0.1803], ["Ge", 0.25, 0.0, 0.1803], ["Ge", 0.0, 0.75, 0.1803], ["Ge", 0.25, 0.5, 0.1803], ["Ge", 0.5, 0.25, 0.1803], ["Ge", 0.75, 0.0, 0.1803], ["Ge", 0.5, 0.75, 0.1803], ["Ge", 0.75, 0.5, 0.1803], ["Ge", 0.125, 0.125, 0.1352], ["Ge", 0.375, 0.375, 0.1352], ["Ge", 0.125, 0.625, 0.1352], ["Ge", 0.375, 0.875, 0.1352], ["Ge", 0.625, 0.125, 0.1352], ["Ge", 0.875, 0.375, 0.1352], ["Ge", 0.625, 0.625, 0.1352], ["Ge", 0.875, 0.875, 0.1352], ["Ge", 0.9997, 0.0024, 0.088], ["Ge", 0.2566, 0.2456, 0.0888], ["Ge", 0.0014, 0.4996, 0.0907], ["Ge", 0.244, 0.7583, 0.0899], ["Ge", 0.5022, 0.9953, 0.0886], ["Ge", 0.7452, 0.2569, 0.0882], ["Ge", 0.5053, 0.4963, 0.0873], ["Ge", 0.753, 0.7459, 0.0878], ["Ge", 0.1272, 0.3732, 0.0475], ["Ge", 0.3895, 0.1287, 0.0419], ["Ge", 0.1301, 0.8885, 0.0398], ["Ge", 0.3704, 0.6267, 0.0497], ["Ge", 0.6301, 0.3786, 0.0351], ["Ge", 0.8746, 0.1331, 0.0457], ["Ge", 0.621, 0.8638, 0.0421], ["Ge", 0.886, 0.6246, 0.0429], ["Ge", 0.9847, 0.2766, 0.0016], ["Ge", 0.277, 0.9984, 0.9935], ["Ge", 0.0391, 0.7288, 0.9977], ["Ge", 0.2377, 0.5157, 0.0048], ["Ge", 0.5353, 0.2178, 0.9903], ["Ge", 0.7392, 0.0108, 0.0046], ["Ge", 0.4618, 0.7582, 0.9978], ["Ge", 0.785, 0.4903, 0.9908], ["O", 0.4516, 0.2518, 0.9438], ["O", 0.9962, 0.2226, 0.8407], ["O", 0.5358, 0.4815, 0.7582], ["O", 0.4496, 0.9404, 0.7557], ["O", 0.7201, 0.4945, 0.5575], ["N", 0.4629, 0.0568, 0.6693], ["O", 0.7108, 0.325, 0.6508], ["Dy", 0.4229, 0.9182, 0.5476], ["O", 0.6652, 0.7013, 0.7803], ["Zr", 0.8886, 0.0069, 0.6434], ["O", 0.9575, 0.9947, 0.7046], ["Zr", 0.9194, 0.0492, 0.8423], ["Dy", 0.7412, 0.9697, 0.5265], ["O", 0.4287, 0.1012, 0.5732], ["O", 0.9411, 0.198, 0.7416], ["O", 0.632, 0.8538, 0.5649], ["Dy", 0.6118, 0.9178, 0.6374], ["O", 0.3144, 0.7885, 0.6817], ["O", 0.3095, 0.4645, 0.9575], ["Zr", 0.5914, 0.1903, 0.6833], ["O", 0.0741, 0.5066, 0.4959], ["Zr", 0.513, 0.0156, 0.8116], ["Zr", 0.6871, 0.6673, 0.5484], ["O", 0.43, 0.3629, 0.5609], ["O", 0.4706, 0.2803, 0.6437], ["O", 0.0567, 0.7555, 0.6707], ["Zr", 0.3426, 0.1529, 0.6276], ["O", 0.2645, 0.6949, 0.6068], ["Dy", 0.8015, 0.7746, 0.9199], ["Zr", 0.5554, 0.794, 0.7467], ["O", 0.6201, 0.8542, 0.9213], ["O", 0.7961, 0.8378, 0.6443], ["O", 0.971, 0.7426, 0.9469], ["N", 0.6175, 0.6349, 0.4828], ["O", 0.04, 0.3798, 0.6786], ["O", 0.9095, 0.3936, 0.6131], ["Dy", 0.0811, 0.0599, 0.557], ["Zr", 0.3352, 0.9691, 0.7057], ["Dy", 0.9908, 0.5463, 0.9266], ["Zr", 0.089, 0.3151, 0.6166], ["Dy", 0.1944, 0.4237, 0.8481], ["O", 0.332, 0.5523, 0.8684], ["O", 0.7547, 0.3979, 0.8068], ["O", 0.9211, 0.2638, 0.5472], ["O", 0.9065, 0.4356, 0.7389], ["Dy", 0.9278, 0.4698, 0.5465], ["O", 0.9025, 0.4589, 0.8721], ["Zr", 0.9001, 0.3045, 0.7915], ["Zr", 0.9128, 0.7199, 0.6311], ["O", 0.0391, 0.438, 0.8034], ["Dy", 0.9402, 0.2816, 0.9054], ["N", 0.6409, 0.107, 0.9726], ["N", 0.9751, 0.1622, 0.6298], ["O", 0.8708, 0.4025, 0.4745], ["N", 0.1321, 0.1171, 0.4838], ["O", 0.0608, 0.2081, 0.959], ["Zr", 0.092, 0.4593, 0.7364], ["Zr", 0.6961, 0.0324, 0.9134], ["Dy", 0.2677, 0.4213, 0.5285], ["O", 0.1134, 0.3922, 0.9101], ["O", 0.7712, 0.5772, 0.9418], ["O", 0.6442, 0.2521, 0.5663], ["O", 0.4074, 0.6908, 0.7695], ["Zr", 0.2569, 0.696, 0.7351], ["N", 0.382, 0.8766, 0.4747], ["Zr", 0.815, 0.2343, 0.5933], ["N", 0.5571, 0.0492, 0.5008], ["Zr", 0.8077, 0.0708, 0.7413], ["O", 0.2521, 0.0964, 0.7366], ["O", 0.4378, 0.8591, 0.6119], ["O", 0.6997, 0.2324, 0.7361], ["Zr", 0.5005, 0.2138, 0.5329], ["O", 0.1731, 0.3087, 0.7477], ["Dy", 0.7067, 0.4873, 0.8705], ["O", 0.0965, 0.6132, 0.8695], ["O", 0.3156, 0.794, 0.891], ["Zr", 0.1873, 0.847, 0.6242], ["Zr", 0.4507, 0.5432, 0.8104], ["Dy", 0.371, 0.3964, 0.6928], ["O", 0.5625, 0.6269, 0.8618], ["O", 0.8715, 0.6623, 0.5728], ["O", 0.8069, 0.9403, 0.96], ["O", 0.2262, 0.9318, 0.5687], ["O", 0.1185, 0.4408, 0.5749], ["O", 0.792, 0.9169, 0.8652], ["Zr", 0.4238, 0.6895, 0.6335], ["Zr", 0.973, 0.5971, 0.8245], ["O", 0.3159, 0.2754, 0.8714], ["Zr", 0.7759, 0.812, 0.8092], ["O", 0.5592, 0.0814, 0.8767], ["O", 0.8989, 0.9452, 0.7857], ["O", 0.0686, 0.9775, 0.8604], ["O", 0.1928, 0.8582, 0.7456], ["Dy", 0.2491, 0.2736, 0.9376], ["O", 0.4681, 0.2631, 0.7319], ["O", 0.2214, 0.0152, 0.6549], ["O", 0.3695, 0.8762, 0.9806], ["O", 0.8463, 0.586, 0.6657], ["O", 0.2352, 0.2742, 0.6596], ["O", 0.8411, 0.1205, 0.8968], ["O", 0.3383, 0.2601, 0.4941], ["O", 0.7783, 0.7896, 0.5007], ["O", 0.5575, 0.7776, 0.6843], ["O", 0.8284, 0.6768, 0.8581], ["Dy", 0.5711, 0.4306, 0.6018], ["O", 0.5154, 0.2013, 0.8103], ["O", 0.4446, 0.6776, 0.9475], ["O", 0.3238, 0.4282, 0.7953], ["O", 0.2571, 0.0609, 0.942], ["O", 0.7834, 0.0508, 0.5888], ["O", 0.9082, 0.7191, 0.783], ["O", 0.5468, 0.6342, 0.5875], ["O", 0.5395, 0.4066, 0.8388], ["Dy", 0.0979, 0.165, 0.7021], ["O", 0.3867, 0.5229, 0.4917], ["Zr", 0.5118, 0.2602, 0.8791], ["Dy", 0.2431, 0.9736, 0.8778], ["Dy", 0.3231, 0.2198, 0.7826], ["Zr", 0.2804, 0.6319, 0.9195], ["O", 0.1089, 0.6317, 0.7663], ["N", 0.7273, 0.0597, 0.6788], ["Dy", 0.0109, 0.8289, 0.7375], ["Zr", 0.6047, 0.332, 0.7775], ["O", 0.8009, 0.1498, 0.8038], ["O", 0.0128, 0.8992, 0.6075], ["O", 0.9359, 0.9999, 0.5072], ["O", 0.2371, 0.5353, 0.7059], ["O", 0.6726, 0.9372, 0.7704], ["O", 0.3443, 0.0466, 0.8254], ["O", 0.5359, 0.8578, 0.8356], ["N", 0.9021, 0.3908, 0.9712], ["Zr", 0.8575, 0.4189, 0.6756], ["N", 0.1482, 0.6231, 0.9736], ["Zr", 0.5006, 0.7695, 0.8882], ["O", 0.4591, 0.5228, 0.6544], ["O", 0.6628, 0.3191, 0.9008], ["O", 0.1964, 0.1979, 0.5832]]}, "structure_after_r2scan": {"lattice_angstrom": [[11.361, 0.0, 0.0], [0.0, 11.361, 0.0], [0.0, 0.0, 31.507]], "sites_fractional": [["Ge", 0.0004, 0.0463, 0.4607], ["Ge", 0.2363, 0.1982, 0.4546], ["Ge", 0.9982, 0.4828, 0.4501], ["Ge", 0.2865, 0.7917, 0.4426], ["Ge", 0.4923, 0.9838, 0.453], ["Ge", 0.7794, 0.2941, 0.4906], ["Ge", 0.508, 0.5375, 0.4577], ["Ge", 0.7249, 0.7233, 0.4529], ["Ge", 0.1319, 0.3569, 0.4086], ["Ge", 0.3787, 0.1142, 0.4048], ["Ge", 0.1075, 0.8862, 0.4107], ["Ge", 0.3795, 0.6265, 0.4021], ["Ge", 0.6261, 0.3716, 0.4119], ["Ge", 0.8527, 0.152, 0.4095], ["Ge", 0.6289, 0.8732, 0.4068], ["Ge", 0.8768, 0.6234, 0.4084], ["Ge", 0.9981, 0.246, 0.3617], ["Ge", 0.2465, 0.9954, 0.3616], ["Ge", 0.9987, 0.7509, 0.3623], ["Ge", 0.2471, 0.4945, 0.3621], ["Ge", 0.5007, 0.2536, 0.3625], ["Ge", 0.7544, 0.0034, 0.3626], ["Ge", 0.5044, 0.7549, 0.3596], ["Ge", 0.7467, 0.4968, 0.3635], ["Ge", 0.125, 0.125, 0.3155], ["Ge", 0.375, 0.375, 0.3155], ["Ge", 0.125, 0.625, 0.3155], ["Ge", 0.375, 0.875, 0.3155], ["Ge", 0.625, 0.125, 0.3155], ["Ge", 0.875, 0.375, 0.3155], ["Ge", 0.625, 0.625, 0.3155], ["Ge", 0.875, 0.875, 0.3155], ["Ge", 0.0, 0.0, 0.2704], ["Ge", 0.25, 0.25, 0.2704], ["Ge", 0.0, 0.5, 0.2704], ["Ge", 0.25, 0.75, 0.2704], ["Ge", 0.5, 0.0, 0.2704], ["Ge", 0.75, 0.25, 0.2704], ["Ge", 0.5, 0.5, 0.2704], ["Ge", 0.75, 0.75, 0.2704], ["Ge", 0.125, 0.375, 0.2254], ["Ge", 0.375, 0.125, 0.2254], ["Ge", 0.125, 0.875, 0.2254], ["Ge", 0.375, 0.625, 0.2254], ["Ge", 0.625, 0.375, 0.2254], ["Ge", 0.875, 0.125, 0.2254], ["Ge", 0.625, 0.875, 0.2254], ["Ge", 0.875, 0.625, 0.2254], ["Ge", 0.0, 0.25, 0.1803], ["Ge", 0.25, 0.0, 0.1803], ["Ge", 0.0, 0.75, 0.1803], ["Ge", 0.25, 0.5, 0.1803], ["Ge", 0.5, 0.25, 0.1803], ["Ge", 0.75, 0.0, 0.1803], ["Ge", 0.5, 0.75, 0.1803], ["Ge", 0.75, 0.5, 0.1803], ["Ge", 0.125, 0.125, 0.1352], ["Ge", 0.375, 0.375, 0.1352], ["Ge", 0.125, 0.625, 0.1352], ["Ge", 0.375, 0.875, 0.1352], ["Ge", 0.625, 0.125, 0.1352], ["Ge", 0.875, 0.375, 0.1352], ["Ge", 0.625, 0.625, 0.1352], ["Ge", 0.875, 0.875, 0.1352], ["Ge", 0.0007, 0.001, 0.0884], ["Ge", 0.256, 0.2458, 0.0893], ["Ge", 0.0006, 0.4995, 0.091], ["Ge", 0.2454, 0.7566, 0.0898], ["Ge", 0.5012, 0.9944, 0.0891], ["Ge", 0.7451, 0.2557, 0.0882], ["Ge", 0.5049, 0.4959, 0.0878], ["Ge", 0.7535, 0.7454, 0.0884], ["Ge", 0.1236, 0.3697, 0.0475], ["Ge", 0.3869, 0.1265, 0.0423], ["Ge", 0.1291, 0.8848, 0.0393], ["Ge", 0.37, 0.6236, 0.049], ["Ge", 0.6261, 0.3757, 0.035], ["Ge", 0.8736, 0.1296, 0.0458], ["Ge", 0.6213, 0.8627, 0.0427], ["Ge", 0.8849, 0.6231, 0.0427], ["Ge", 0.9804, 0.2731, 0.0015], ["Ge", 0.278, 0.9934, 0.9946], ["Ge", 0.0383, 0.7249, 0.9973], ["Ge", 0.2347, 0.5119, 0.0056], ["Ge", 0.5307, 0.2137, 0.9907], ["Ge", 0.7357, 0.01, 0.0053], ["Ge", 0.4622, 0.7574, 0.9982], ["Ge", 0.7818, 0.488, 0.9924], ["O", 0.4437, 0.2453, 0.9442], ["O", 0.9855, 0.2217, 0.841], ["O", 0.5154, 0.4692, 0.7583], ["O", 0.4411, 0.9248, 0.7585], ["O", 0.718, 0.4902, 0.5577], ["N", 0.4585, 0.0457, 0.6727], ["O", 0.71, 0.3183, 0.6478], ["Dy", 0.421, 0.9088, 0.5481], ["O", 0.659, 0.695, 0.7784], ["Zr", 0.8828, 0.0007, 0.6425], ["O", 0.9509, 0.9874, 0.7034], ["Zr", 0.9139, 0.0445, 0.8426], ["Dy", 0.7338, 0.9644, 0.527], ["O", 0.426, 0.0896, 0.5755], ["O", 0.9343, 0.1885, 0.7423], ["O", 0.6231, 0.848, 0.5649], ["Dy", 0.6065, 0.9114, 0.6373], ["O", 0.3135, 0.7799, 0.6834], ["O", 0.3062, 0.4564, 0.9583], ["Zr", 0.5824, 0.1796, 0.6852], ["O", 0.0783, 0.5111, 0.497], ["Zr", 0.5125, 0.0068, 0.8123], ["Zr", 0.6837, 0.6604, 0.5478], ["O", 0.4195, 0.356, 0.5633], ["O", 0.4676, 0.2705, 0.6454], ["O", 0.0598, 0.7501, 0.6706], ["Zr", 0.3384, 0.1402, 0.6301], ["O", 0.2642, 0.6801, 0.6094], ["Dy", 0.7957, 0.7679, 0.9209], ["Zr", 0.5457, 0.7802, 0.7455], ["O", 0.6161, 0.8478, 0.9233], ["O", 0.7933, 0.832, 0.642], ["O", 0.9669, 0.7378, 0.9471], ["N", 0.618, 0.631, 0.4822], ["O", 0.0332, 0.3624, 0.6788], ["O", 0.9098, 0.377, 0.6107], ["Dy", 0.0816, 0.0402, 0.5595], ["Zr", 0.3263, 0.9591, 0.7095], ["Dy", 0.9849, 0.5411, 0.9274], ["Zr", 0.089, 0.2995, 0.6175], ["Dy", 0.1734, 0.4153, 0.8485], ["O", 0.3122, 0.541, 0.8691], ["O", 0.744, 0.3961, 0.8071], ["O", 0.8737, 0.2703, 0.5376], ["O", 0.8952, 0.4257, 0.7368], ["Dy", 0.9305, 0.4753, 0.5483], ["O", 0.8879, 0.453, 0.8738], ["Zr", 0.8873, 0.2972, 0.791], ["Zr", 0.9172, 0.7213, 0.6289], ["O", 0.0228, 0.4325, 0.8023], ["Dy", 0.9269, 0.2779, 0.9063], ["N", 0.6368, 0.1039, 0.9728], ["N", 0.9701, 0.1496, 0.6209], ["O", 0.8673, 0.4256, 0.4781], ["N", 0.1277, 0.116, 0.4847], ["O", 0.0522, 0.2033, 0.9582], ["Zr", 0.0823, 0.4488, 0.7366], ["Zr", 0.6916, 0.0249, 0.9148], ["Dy", 0.2654, 0.416, 0.5274], ["O", 0.1036, 0.3885, 0.9118], ["O", 0.7642, 0.573, 0.9429], ["O", 0.6344, 0.2489, 0.5655], ["O", 0.3966, 0.6786, 0.7693], ["Zr", 0.2457, 0.6843, 0.734], ["N", 0.381, 0.8747, 0.4748], ["Zr", 0.7998, 0.2296, 0.5943], ["N", 0.5533, 0.0472, 0.5017], ["Zr", 0.8012, 0.0626, 0.7415], ["O", 0.2443, 0.0861, 0.7408], ["O", 0.4292, 0.8508, 0.6134], ["O", 0.6915, 0.2267, 0.737], ["Zr", 0.4872, 0.2047, 0.5341], ["O", 0.1608, 0.2972, 0.7506], ["Dy", 0.6924, 0.4832, 0.8713], ["O", 0.0742, 0.6044, 0.8669], ["O", 0.3155, 0.7869, 0.8911], ["Zr", 0.1928, 0.8339, 0.6263], ["Zr", 0.4318, 0.533, 0.8118], ["Dy", 0.3694, 0.3885, 0.695], ["O", 0.5412, 0.6191, 0.8618], ["O", 0.8725, 0.6577, 0.5716], ["O", 0.8019, 0.9359, 0.9609], ["O", 0.2263, 0.9164, 0.5695], ["O", 0.1148, 0.4212, 0.5738], ["O", 0.7927, 0.91, 0.8664], ["Zr", 0.4267, 0.6791, 0.6345], ["Zr", 0.9482, 0.5868, 0.8252], ["O", 0.302, 0.2631, 0.8713], ["Zr", 0.7624, 0.8108, 0.8099], ["O", 0.5535, 0.073, 0.8782], ["O", 0.892, 0.9404, 0.7857], ["O", 0.0671, 0.9802, 0.8591], ["O", 0.1847, 0.8487, 0.7458], ["Dy", 0.2403, 0.2665, 0.9378], ["O", 0.4568, 0.2503, 0.7345], ["O", 0.2185, 0.0053, 0.6574], ["O", 0.3721, 0.8743, 0.9793], ["O", 0.8578, 0.5804, 0.6625], ["O", 0.2327, 0.2623, 0.6622], ["O", 0.8344, 0.1148, 0.8967], ["O", 0.3343, 0.2538, 0.4952], ["O", 0.7744, 0.786, 0.5017], ["O", 0.5561, 0.766, 0.6828], ["O", 0.8035, 0.6689, 0.8582], ["Dy", 0.5643, 0.4233, 0.6017], ["O", 0.5096, 0.1912, 0.8117], ["O", 0.4482, 0.6723, 0.9481], ["O", 0.3068, 0.4177, 0.7968], ["O", 0.2519, 0.0556, 0.9433], ["O", 0.7683, 0.0464, 0.5896], ["O", 0.8974, 0.7168, 0.7852], ["O", 0.5432, 0.6258, 0.5875], ["O", 0.5263, 0.3984, 0.8392], ["Dy", 0.0954, 0.1566, 0.7055], ["O", 0.392, 0.515, 0.4925], ["Zr", 0.5039, 0.2504, 0.8802], ["Dy", 0.2392, 0.9664, 0.8798], ["Dy", 0.3144, 0.2113, 0.7865], ["Zr", 0.2863, 0.621, 0.9226], ["O", 0.0935, 0.6248, 0.7614], ["N", 0.7231, 0.0547, 0.6784], ["Dy", 0.0028, 0.8189, 0.7382], ["Zr", 0.5934, 0.3254, 0.7786], ["O", 0.7911, 0.1429, 0.8043], ["O", 0.0113, 0.8889, 0.6071], ["O", 0.9305, 0.0012, 0.5089], ["O", 0.2302, 0.5205, 0.7065], ["O", 0.6655, 0.9327, 0.7683], ["O", 0.3449, 0.0319, 0.828], ["O", 0.5593, 0.8522, 0.8367], ["N", 0.8954, 0.3867, 0.9719], ["Zr", 0.8553, 0.4141, 0.6735], ["N", 0.1478, 0.62, 0.9731], ["Zr", 0.4971, 0.7684, 0.8879], ["O", 0.4606, 0.5129, 0.656], ["O", 0.654, 0.3123, 0.9009], ["O", 0.1958, 0.1807, 0.5857]]}, "definitions": "The barrier for holes is the channel's valence edge less the insulator's, and that for electrons is the insulator's conduction edge less the channel's. By our own rule, the glass's valence edge passes over one filled level for every 20 anions, which in oxides usually puts it 0.2 to 0.7 eV under the highest, and with nitrogen can put it further. Its conduction edge passes over up to as many empty levels that are spread over fewer than ten atoms.", "run_times": ["r²SCAN and HSE06 on the channel's crystal in our DFT code (8 atoms): 44 s on 16 vCPUs (Intel Xeon).", "melt, quench and vibrations of the glass with PET-MAD, 6 runs (95 atoms): 856 to 985 s each on 4 vCPUs (Intel Xeon).", "r²SCAN relaxation of the glass in our DFT code, 6 runs (95 atoms): 174 to 399 s each on 16 vCPUs (AMD EPYC, Intel Xeon).", "levels of the glass in our DFT code, once with HSE06 and twice with dielectric-dependent PBE0, 6 runs (95 atoms): 285 to 389 s each on 16 vCPUs (AMD EPYC, Intel Xeon).", "melt and quench of the insulator on the channel with PET-MAD, 10 runs (225 atoms): 520 to 1,247 s each on 16 vCPUs (AMD EPYC, Intel Xeon).", "r²SCAN relaxation of the stack in our DFT code, 10 runs (225 atoms): 283 to 446 s each on 16 vCPUs (AMD EPYC)."]}